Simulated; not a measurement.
{"formula": "BaGeO3", "space_group": "C2/c", "property": "lattice thermal conductivity", "of": {"temperature_K": 300}, "method": {"name": "the phonons' Boltzmann equation with three-phonon, four-phonon and isotope scattering, and wave-like tunnelling between branches, on forces from r²SCAN", "program": "The DFT code, phono3py 4.13 and FourPhonon 1.3, with our own scripts for the force constants", "known_error": "In our test of r²SCAN near 300 K on 44 crystals that are bonded in three dimensions, it lay typically 13% above single crystals' measured values and 50% above polycrystals', and one in ten was off by a factor of 2."}, "notes": ["The crystal is taken as perfectly ordered, and any mixing of its elements on one kind of site, as in a solid solution, would usually lower the conductivity, and greatly if their masses differ widely.", "The conductivity is a mean over directions, for the perfect lattice as it is at 0 K, whether or not that survives to this temperature.", "The force constants were fitted to the forces in 70 randomly displaced supercells, with Born charges found by perturbation theory with r²SCAN.", "The strongest bonds set the cubic forces' share, which says little of a loosely held atom.", "The carriers' medians are weighted by the heat that each mode carries, and that of the free path needn't be the product of the other two. These medians follow whichever modes still carry the heat, so more scattering can raise them.", "Branches are counted from the lowest at each wavevector.", "The phonons' mesh has 210 wavevectors, and a listed mode's share of the heat is that of all its equivalent wavevectors together. The modes nearest Γ also stand for the longer waves that the mesh misses, so their shares, and those of the lowest frequencies, depend on the mesh.", "Tunnelling between branches is in the conductivity, and is left out of the shares of the heat and of the medians.", "An element's sites are numbered in the order in which the structure lists them.", "Wavevectors q are in the reciprocal axes of the conventional cell.", "The remaining notes are on the crystal's structure and ground state.", "The gap in r²SCAN is typically 20 to 30% too narrow, by our tests."], "structure": {"cell": {"a": 13.221, "b": 7.651, "c": 11.681, "beta": 111.69}, "sites": [["Ba", "4c", 0.25, 0.25, 0], ["Ba", "8f", 0.0869, 0.2404, 0.4993], ["Ge", "4e", 0, 0.8319, 0.25], ["Ge", "8f", 0.1243, 0.4577, 0.2468], ["O", "4e", 0, 0.3635, 0.25], ["O", "8f", 0.0479, 0.069, 0.8919], ["O", "8f", 0.1093, 0.3078, 0.7484], ["O", "8f", 0.1253, 0.409, 0.1037], ["O", "8f", 0.2212, 0.4085, 0.3885]], "relaxed_in": "r²SCAN", "starting_structure": "a calculated one from the Alexandria database"}, "values": {"conductivity_W_per_m_K": 2.4, "conductivity_by_axis_W_per_m_K": {"a": 2.0, "b": 2.1, "c": 2.7}, "principal_conductivities_W_per_m_K": [2.0, 2.1, 3.0], "isotopically_pure_conductivity_W_per_m_K": 2.4, "conductivity_in_100_nm_grains_W_per_m_K": 1.7, "conductivity_by_axis_within_one_100_nm_grain_W_per_m_K": {"a": 1.4, "b": 1.4, "c": 2.0}, "frequency_below_which_heat_is_carried_in_100_nm_grains_cm-1": {"50%": 48, "90%": 130}, "percent_of_heat_by_the_lowest_three_branches_in_100_nm_grains": 64, "lattice_thermal_diffusivity_mm2_per_s": 1.3, "isochoric_heat_capacity_MJ_per_m3_K": 1.78, "heat_carriers": {"median_free_path_nm": 39, "median_speed_km_per_s": 2.3, "median_lifetime_ps": 12, "percent_of_heat_capacity_that_carries_half_the_heat": 0.54}, "frequency_below_which_heat_is_carried_cm-1": {"50%": 41, "90%": 112}, "percent_of_heat_by_frequency_cm-1": {"0 to 20": 9, "20 to 40": 40, "40 to 60": 25, "60 to 80": 12, "80 to 100": 3, "100 to 120": 3, "120 to 140": 2, "140 to 160": 1, "160 to 180": 0, "180 to 200": 0, "over 200": 5}, "percent_of_heat_by_branch": {"1": 30, "2": 21, "3": 23, "4": 3, "5": 7, "6": 1, "7 to 90": 15}, "modes_that_carry_the_most_heat": [{"branch": 3, "at": "q = (0, 0, 1/5)", "equivalent_wavevectors": 2, "frequency_cm-1": 32, "speed_km_per_s": 5.1, "lifetime_ps": 31, "percent_of_heat": 4.2}, {"branch": 3, "at": "q = (0, 1/7, 0)", "equivalent_wavevectors": 2, "frequency_cm-1": 26, "speed_km_per_s": 4.1, "lifetime_ps": 40, "percent_of_heat": 3.6}, {"branch": 1, "at": "q = (0, 1/7, 0)", "equivalent_wavevectors": 2, "frequency_cm-1": 15, "speed_km_per_s": 2.3, "lifetime_ps": 120, "percent_of_heat": 3.4}, {"branch": 1, "at": "q = (0, 1/7, 1/5)", "equivalent_wavevectors": 4, "frequency_cm-1": 20, "speed_km_per_s": 2.2, "lifetime_ps": 55, "percent_of_heat": 2.7}, {"branch": 3, "at": "q = (0, 1/7, 1/5)", "equivalent_wavevectors": 4, "frequency_cm-1": 43, "speed_km_per_s": 4.7, "lifetime_ps": 11, "percent_of_heat": 2.4}, {"branch": 2, "at": "q = (1/3, 0, −1/5)", "equivalent_wavevectors": 2, "frequency_cm-1": 23, "speed_km_per_s": 2.9, "lifetime_ps": 33, "percent_of_heat": 2.1}, {"branch": 3, "at": "q = (1/3, 1/7, −1/5)", "equivalent_wavevectors": 4, "frequency_cm-1": 46, "speed_km_per_s": 3.9, "lifetime_ps": 12, "percent_of_heat": 2.1}, {"branch": 1, "at": "q = (1/3, 0, 0)", "equivalent_wavevectors": 2, "frequency_cm-1": 22, "speed_km_per_s": 2.7, "lifetime_ps": 39, "percent_of_heat": 2.1}], "heat_capacity_weighted_anharmonic_linewidth_percent_of_frequency": 3.1, "cubic_forces_at_classical_thermal_displacements_percent_of_harmonic": 17, "four_phonon_percent_of_heat_carrying_phonons_scattering": 6, "tunnelling_percent_of_conductivity": 11}, "ground_state": {"method": "r²SCAN", "program": "dft", "energy_above_hull_meV_per_atom": 0, "magnetic_order": "none"}, "notes_on_the_results": {"notes": ["The direction of the lowest principal value lies 9° from a.", "The conductivity would be 6% higher without four-phonon scattering, and unchanged in the relaxation-time approximation.", "Our own correction for the longest sound waves, which phono3py's mesh samples poorly, gives 16% of the conductivity.", "The grains' walls are taken to scatter every phonon. The conductivity in grains includes 0.26 W/(m K) of tunnelling, which was calculated again with the walls' scattering added to the modes' widths. The values by axis within one grain include tunnelling.", "Tunnelling isn't calculated again for the mean values without four-phonon scattering and with one isotope of each element, but is held at 0.26 W/(m K).", "By the fitted force constants, the lowest optical mode at Γ is 64 cm⁻¹, moving the atoms mostly along a, with 91% of its kinetic energy on Ba (62% on Ba2 and 28% on Ba1); and the lowest mode of the waves that double the cell, at q = (0, 0, 1/2), is 42 cm⁻¹, moving the atoms mostly along b, with 62% of its kinetic energy on Ba (42% on Ba2 and 21% on Ba1), 22% on Ge (15% on Ge2) and 16% on O. A mode can be low because its atoms are heavy, so these shares needn't show which atom is held most loosely.", "A separate calculation of its harmonic spectrum, by frozen waves, found no imaginary mode at its own wavevectors."]}, "run_times": {"this_property": ["Drawing of randomly displaced supercells: 3 s on 4 vCPUs (Intel Xeon).", "r²SCAN single point, 68 runs: from 10 s (120 atoms, 2 k-points) to 45 s (150 atoms, 4 k-points) on 16 vCPUs, summing to 21 min.", "r²SCAN single point, 6 runs (90 atoms, 1 k-point): 17 to 20 s each on 4 vCPUs (AMD EPYC), summing to 1.8 min.", "r²SCAN DFPT permittivity and Born charges with their ground state (30 atoms, 18 k-points, further k-points of its own for the field's response): 48 s on 16 vCPUs (AMD EPYC).", "phono3py and FourPhonon, phonon Boltzmann transport with three-phonon scattering and randomly sampled four-phonon processes, after a fit of force constants to given forces (30 atoms, 210 three-phonon q-points): 15 min on 16 vCPUs (AMD EPYC).", "Together these used 9.8 vCPU-hours."]}}